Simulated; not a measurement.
{"formula": "YAu9Zn3", "space_group": "C2/m", "property": "plasma frequency and Fermi velocity", "method": {"name": "r²SCAN", "program": "The DFT code and BoltzTraP2 26.3.1", "known_error": "In our tests on 28 metals, its plasma frequencies missed the measured ones by 13% in the median and were mostly too high, most of all in the magnets Fe and FeSn, at 1.7 and 2.6 times the measured."}, "notes": ["BoltzTraP2 interpolated the bands from 15516 irreducible k-points. The sums over the Fermi surface are at 300 K, without spin–orbit coupling. The plasma frequency is Drude's, unscreened. All electrons are taken to have one mean free path λ, which isn't calculated. Correlations that make electrons heavier are left out."], "values": {"plasma_frequency_eV": 5.31, "rms_fermi_velocity_1e5_m_per_s": 7.69, "resistivity_times_mean_free_path_1e-16_ohm_m2": 14.2, "lowest_plasma_frequency_eV": 5.04, "highest_plasma_frequency_eV": 5.47, "resistivity_times_mean_free_path_along_best_axis_1e-16_ohm_m2": 13.4, "resistivity_times_mean_free_path_along_worst_axis_1e-16_ohm_m2": 15.4}, "structure": {"cell": {"a": 5.302, "b": 13.197, "c": 6.975, "beta": 108.96}, "sites": [["Y", "2a", 0, 0, 0], ["Au", "2c", 0, 0, 0.5], ["Au", "8j", 0.0789, 0.3923, 0.2112], ["Au", "8j", 0.1386, 0.1757, 0.3272], ["Zn", "2d", 0, 0.5, 0.5], ["Zn", "4e", 0.25, 0.25, 0]], "relaxed_in": "r²SCAN", "starting_structure": "a calculated one from the Alexandria database"}, "ground_state": {"method": "r²SCAN", "program": "dft", "energy_above_hull_meV_per_atom": 13, "magnetic_order": "none"}, "notes_on_the_results": {"notes": ["The plasma frequency is 5.47 eV along b, 5.40 at 4° from [10−1] and 5.04 at 12° from [101], with a root mean square of 5.31. On their own k-mesh, these sums have 0.32 states per eV and atom at the Fermi level.", "The resistivity times λ is 13.4 × 10⁻¹⁶ Ω m² along b, 13.8 at 10° from [10−1] and 15.4 at 6° from [101], with a harmonic mean of 14.2."]}, "run_times": {"this_property": ["r²SCAN single point with band energies, 37 runs (13 atoms, 240 k-points): from 11 s (bands at 114 k-points) to 83 s (bands at 807 k-points) on 16 vCPUs, summing to 23 min.", "BoltzTraP2, band interpolation and Boltzmann transport, 4 runs (13 atoms, 6 bands): from 7 s (114 irreducible k-points) to 21 s (2,051 irreducible k-points) on 4 vCPUs (AMD EPYC), summing to 44 s.", "BoltzTraP2, band interpolation and Boltzmann transport, 2 runs (13 atoms, 6 bands): 68 s (5,654 irreducible k-points) and 14 min (15,516 irreducible k-points) on 32 vCPUs.", "Together these used 14 vCPU-hours."]}}